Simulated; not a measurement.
{"formula": "CuCoIrS4", "space_group": "Imma", "property": "band gap", "method": {"name": "HSE06, without phonons or spin–orbit coupling", "program": "dft", "known_error": "In our tests HSE06 closed several narrow gaps, of up to 0.3 eV, and an optical one of 0.75 eV. A zero can also be false where the real crystal has a lower symmetry."}, "notes": ["The calculation keeps the crystal's symmetry, so it could miss a gap that needs orbitals or charges to order, or atoms to pair."], "structure": {"cell": {"a": 6.693, "b": 6.966, "c": 9.644}, "sites": [["Cu", "4e", 0, 0.25, 0.6294], ["Co", "4c", 0.25, 0.25, 0.25], ["Ir", "4a", 0, 0, 0], ["S", "8h", 0, 0.0264, 0.2438], ["S", "8i", 0.2343, 0.25, 0.0146]], "relaxed_in": "r²SCAN", "starting_structure": "a calculated one from the Alexandria database"}, "values": {"band_gap_eV": 0.0, "band_gap_with_spin_orbit_eV": null}, "ground_state": {"method": "r²SCAN", "program": "dft", "energy_above_hull_meV_per_atom": 6, "band_gap_eV": 0.0, "band_gap_with_spin_orbit_eV": 0.0, "magnetic_order": "none"}, "notes_on_the_results": {"notes": ["HSE06 with spin–orbit coupling wasn't run, since so plain a metal would have no gap with it either."]}, "run_times": {"this_property": ["HSE06 single point with band energies (14 atoms, 4×4×4 k-mesh, bands at 5 k-points): 30 s on 16 vCPUs (AMD EPYC).", "HSE06 single point (14 atoms, 4×4×4 k-mesh): 23 s on 16 vCPUs (AMD EPYC).", "Together these used 14 vCPU-minutes."]}}